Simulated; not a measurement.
{"material": "Rh(111) on ThO₂(110) (fluorite structure)", "family": "metal films on oxides and halides", "design": {"metal": "Rh(111)", "substrate": "ThO2(110)"}, "interface": "Rh(111) on ThO₂(110) (fluorite structure)", "metal_structure": "fcc", "model": "A clean film on a clean face, at 0 K. It is strained to a common cell with at least six of its atoms to a layer, and never to a smaller one or a multiple of that, even where the two lattices match, so it usually meets the face at many different sites. The work of adhesion is the work to part them, or twice the metal's surface energy if that is less. The contact angle follows from it by the Young–Dupré equation.", "method": "r²SCAN+rVV10 with PAW at 450 eV, in the DFT code. The learned potential PET-MAD searched for the face's reconstruction and the film's placing, and DFT relaxed the lowest that it found, with the ceramic's lower half held and the film's outer layers rigid. There is no dipole correction. Each material's crystal and surface energy, and an insulator's band edges, were calculated once beforehand, and aren't among this design's timed runs.", "check_against_measurements": {"summary": "The work of adhesion was compared with published wetting, mostly read at second hand (Harding 1970, Ogino 1973, Li 1992, Gladkikh 2015, and others). Nearly all is of liquid drops, whose works were divided by 0.78, the median ratio of the liquids' measured tensions to the calculated surface energies. On 46 pairs, changes were 0.73 J/m² off, against 0.84 for predicting none, but changes of substrate alone were no better than predicting none, and Fe, Co and Ni on silica came out about 1 J/m² too low. So the least change is supported only for a change of metal. A single contact angle, fitted to all pairs, does better, at 0.60. Pairs that reacted in the laboratory were left out, though some are allowed here, such as Ti on MgO. The angle was not scored, and the height and the barrier are unchecked. Three pairs that were found later, on Y₂O₃ and BaTiO₃, were missed by 0.4 to 0.6 J/m², and leave those figures nearly as they are. Only 16 of the listed crystals were compared, so the rest are unchecked, as are films of Sb, Bi and compounds.", "properties": {"work of adhesion": {"bar": "missed, with an error in a change of 0.73 J/m² where at most 0.45 was allowed, and 73% of signs right where 80% were needed", "least_change_taken_as_resolved": "0.8 J/m²"}}, "failed": {"a work of adhesion's change between two substrates": "an error in a change of 0.68 J/m², against a bar of 0.45 and 0.60 for predicting no change"}}, "work_of_adhesion_J_per_m2": 1.25, "work_to_part_J_per_m2": 1.25, "work_to_part_before_sides_relax_J_per_m2": 1.76, "work_to_part_by_PET_MAD_J_per_m2": 0.9, "given_back_as_sides_relax_J_per_m2": {"film": 0.3, "ceramic": 0.2}, "contact_angle_degrees": 122, "metal_surface_energy_J_per_m2": 2.67, "ceramic_surface_energy_mean_of_both_faces_J_per_m2": 1.63, "first_layer_above_highest_ceramic_atom_angstrom": 2.39, "first_layer_to_nearest_ceramic_atom": {"Rh–O": {"least_angstrom": 2.03, "mean_angstrom": 2.99, "film_atoms": 11, "film_atoms_near_the_least": 2, "near_means_within_angstrom": 0.35}, "Rh–Th": {"least_angstrom": 2.86, "mean_angstrom": 3.35, "film_atoms": 11, "film_atoms_near_the_least": 3, "near_means_within_angstrom": 0.35}}, "in_the_top_angstrom_of_a_cell_of_the_bare_face": "2 O and 1 Th", "area_angstrom2": 66.2, "film_principal_strains": [0.0163, -0.0469], "angle_as_laid_between_film_shortest_in_plane_bond_and_face_shortest_repeat_degrees": 11.4, "k_mesh": [4, 3, 1], "electron_barrier_with_HSE06_edges_eV": 3.57, "ceramic_HSE06_gap_on_its_mesh_eV": 6.26, "barrier_range_over_the_middle_atoms_eV": 0.29, "barrier_definition": "The bulk's HSE06 conduction edge, lined up on the electrostatic potential at the slab's middle atoms, less the slab's r²SCAN+rVV10 Fermi level. The range is the span of those atoms' line-ups. That span is between single sites of a thin, relaxed slab, and isn't the mean's error. In 173 test designs the innermost atoms alone moved the mean by at most about 0.25 eV.", "bulk_HSE06_and_r2SCAN_edges_seconds_on_16_CPUs": 8, "structure_relaxed_by_PET_MAD": {"cell_angstrom": [[3.951, 5.587, 0.0], [-7.901, 5.587, 0.0], [0.0, 0.0, 28.138]], "elements": ["O", "O", "O", "Th", "Th", "Th", "O", "O", "O", "O", "O", "O", "Th", "Th", "Th", "O", "O", "O", "O", "O", "O", "Th", "Th", "Th", "O", "O", "O", "O", "O", "O", "Th", "Th", "Th", "O", "O", "O", "O", "O", "O", "Th", "Th", "Th", "O", "O", "O", "Rh", "Rh", "Rh", "Rh", "Rh", "Rh", "Rh", "Rh", "Rh", "Rh", "Rh", "Rh", "Rh", "Rh", "Rh", "Rh", "Rh", "Rh", "Rh", "Rh", "Rh", "Rh", "Rh", "Rh", "Rh", "Rh", "Rh", "Rh", "Rh", "Rh", "Rh", "Rh", "Rh", "Rh", "Rh", "Rh", "Rh", "Rh", "Rh", "Rh", "Rh", "Rh", "Rh", "Rh"], "positions_angstrom": [[-5.926, 4.272, 5.5], [1.975, 4.272, 5.5], [-1.975, 4.272, 5.5], [-3.95, 5.588, 5.588], [-7.9, 5.588, 5.588], [0.001, 5.588, 5.588], [-1.975, 6.902, 5.5], [-5.926, 6.902, 5.5], [1.975, 6.902, 5.5], [-3.95, 6.968, 7.403], [0.0, 1.381, 7.403], [0.0, 6.968, 7.403], [-1.975, 8.381, 7.338], [-5.925, 8.381, 7.338], [-1.975, 2.794, 7.338], [-3.95, 9.793, 7.403], [0.0, 4.206, 7.403], [-3.95, 4.206, 7.403], [-5.926, 4.19, 9.384], [1.975, 4.19, 9.384], [-1.975, 4.19, 9.384], [-3.95, 5.587, 9.384], [0.0, 0.0, 9.384], [-0.0, 5.587, 9.384], [-1.975, 6.984, 9.384], [-5.926, 6.984, 9.384], [-1.975, 1.397, 9.384], [-3.94, 6.986, 11.319], [-0.066, 1.391, 11.366], [0.064, 6.961, 11.393], [-1.97, 8.356, 11.437], [-5.925, 8.385, 11.419], [-1.971, 2.825, 11.441], [-3.88, 9.79, 11.366], [-0.014, 4.197, 11.321], [-4.01, 4.221, 11.385], [-5.953, 4.109, 13.512], [1.962, 4.357, 13.142], [-1.962, 4.292, 13.177], [-3.91, 5.616, 13.276], [-7.895, 5.592, 13.272], [-0.036, 5.57, 13.283], [-1.99, 6.892, 13.172], [-5.912, 6.838, 13.15], [2.026, 7.079, 13.521], [2.189, 7.586, 15.488], [5.406, 10.677, 16.126], [4.683, 8.143, 16.1], [0.348, 9.649, 16.124], [-0.295, 7.12, 16.122], [2.846, 10.101, 16.098], [-1.406, 11.665, 16.137], [-2.131, 9.185, 15.477], [1.148, 12.252, 16.097], [-3.922, 11.184, 16.142], [-0.664, 14.193, 16.089], [3.285, 8.668, 18.254], [2.553, 6.168, 18.268], [5.807, 9.194, 18.278], [1.482, 10.723, 18.278], [0.79, 8.17, 18.276], [3.998, 11.219, 18.253], [-0.294, 12.749, 18.264], [-1.034, 10.211, 18.263], [2.217, 13.295, 18.266], [-2.831, 12.244, 18.313], [-3.52, 9.686, 18.248], [4.375, 9.739, 20.451], [3.657, 7.199, 20.451], [2.939, 4.66, 20.451], [2.58, 11.77, 20.451], [1.862, 9.231, 20.451], [1.143, 6.691, 20.451], [0.784, 13.802, 20.451], [0.066, 11.262, 20.451], [-0.652, 8.723, 20.451], [-1.73, 13.294, 20.451], [-2.448, 10.755, 20.451], [2.221, 7.707, 22.638], [5.453, 10.755, 22.638], [4.734, 8.215, 22.638], [0.425, 9.739, 22.638], [-0.293, 7.199, 22.638], [2.939, 10.247, 22.638], [-1.371, 11.77, 22.638], [-2.089, 9.231, 22.638], [1.143, 12.278, 22.638], [-3.885, 11.262, 22.638], [-0.652, 14.31, 22.638]]}, "structure_relaxed_by_DFT": {"cell_angstrom": [[3.951, 5.587, 0.0], [-7.901, 5.587, 0.0], [0.0, 0.0, 28.138]], "elements": ["O", "O", "O", "Th", "Th", "Th", "O", "O", "O", "O", "O", "O", "Th", "Th", "Th", "O", "O", "O", "O", "O", "O", "Th", "Th", "Th", "O", "O", "O", "O", "O", "O", "Th", "Th", "Th", "O", "O", "O", "O", "O", "O", "Th", "Th", "Th", "O", "O", "O", "Rh", "Rh", "Rh", "Rh", "Rh", "Rh", "Rh", "Rh", "Rh", "Rh", "Rh", "Rh", "Rh", "Rh", "Rh", "Rh", "Rh", "Rh", "Rh", "Rh", "Rh", "Rh", "Rh", "Rh", "Rh", "Rh", "Rh", "Rh", "Rh", "Rh", "Rh", "Rh", "Rh", "Rh", "Rh", "Rh", "Rh", "Rh", "Rh", "Rh", "Rh", "Rh", "Rh", "Rh"], "positions_angstrom": [[-5.926, 4.272, 5.5], [1.975, 4.272, 5.5], [-1.975, 4.272, 5.5], [-3.95, 5.588, 5.588], [-7.9, 5.588, 5.588], [0.001, 5.588, 5.588], [-1.975, 6.902, 5.5], [-5.926, 6.902, 5.5], [1.975, 6.902, 5.5], [-3.95, 6.968, 7.403], [0.0, 1.381, 7.403], [0.0, 6.968, 7.403], [-1.975, 8.381, 7.338], [-5.925, 8.381, 7.338], [-1.975, 2.794, 7.338], [-3.95, 9.793, 7.403], [0.0, 4.206, 7.403], [-3.95, 4.206, 7.403], [-5.926, 4.19, 9.384], [1.975, 4.19, 9.384], [-1.975, 4.19, 9.384], [-3.95, 5.587, 9.384], [0.0, 0.0, 9.384], [0.0, 5.587, 9.384], [-1.975, 6.984, 9.384], [-5.926, 6.984, 9.384], [-1.975, 1.397, 9.384], [-3.939, 6.991, 11.321], [-0.067, 1.397, 11.378], [0.059, 6.981, 11.389], [-1.98, 8.351, 11.388], [-5.927, 8.384, 11.4], [-1.969, 2.828, 11.392], [-3.886, 9.78, 11.381], [-0.014, 4.19, 11.325], [-4.005, 4.198, 11.382], [-5.96, 4.108, 13.54], [1.954, 4.354, 13.174], [-1.956, 4.28, 13.212], [-3.913, 5.601, 13.226], [-7.902, 5.591, 13.244], [-0.044, 5.584, 13.234], [-2.0, 6.901, 13.207], [-5.909, 6.836, 13.168], [2.033, 7.073, 13.559], [2.196, 7.565, 15.531], [5.421, 10.659, 16.041], [4.707, 8.136, 16.037], [0.369, 9.653, 16.064], [-0.3, 7.12, 16.066], [2.851, 10.116, 16.025], [-1.408, 11.694, 16.052], [-2.127, 9.217, 15.509], [1.147, 12.254, 16.027], [-3.917, 11.177, 16.106], [-0.671, 14.204, 16.03], [3.277, 8.663, 18.186], [2.545, 6.163, 18.212], [5.802, 9.191, 18.225], [1.479, 10.725, 18.221], [0.787, 8.164, 18.218], [3.995, 11.211, 18.196], [-0.302, 12.74, 18.211], [-1.036, 10.206, 18.203], [2.21, 13.289, 18.207], [-2.83, 12.243, 18.259], [-3.519, 9.682, 18.198], [4.368, 9.737, 20.387], [3.65, 7.198, 20.387], [2.931, 4.658, 20.387], [2.572, 11.769, 20.387], [1.854, 9.23, 20.387], [1.136, 6.69, 20.387], [0.776, 13.801, 20.387], [0.058, 11.261, 20.387], [-0.66, 8.722, 20.387], [-1.738, 13.293, 20.387], [-2.456, 10.753, 20.387], [2.213, 7.706, 22.574], [5.445, 10.753, 22.574], [4.727, 8.214, 22.574], [0.417, 9.737, 22.574], [-0.301, 7.198, 22.574], [2.931, 10.245, 22.574], [-1.378, 11.769, 22.574], [-2.097, 9.23, 22.574], [1.136, 12.277, 22.574], [-3.892, 11.261, 22.574], [-0.66, 14.308, 22.574]]}, "notes_on_the_results": {"warnings": ["The ceramic's top, from which the height is taken, is at its highest O, and 0.29 Å above the bare face's. Of the atoms in its outer 1 Å, 2 of 6 O have risen by 0.27 to 0.29 Å and 1 of 6 O has sunk by 0.10 Å. The rest have kept their heights within 0.1 Å."]}, "run_times": ["search of a film's placings with PET-MAD (89 atoms): 85 s on 16 vCPUs (Intel Xeon).", "r²SCAN+rVV10 relaxation of a slab, 5 runs (44 to 89 atoms): 30 to 314 s each on 16 vCPUs (AMD EPYC).", "r²SCAN+rVV10 levels of a slab (89 atoms): 168 s on 16 vCPUs (Intel Xeon)."]}